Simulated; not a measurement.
{"formula": "Hf(SO4)2·4H2O", "space_group": "Fddd", "property": "one free layer's structure and bands, and the energy to peel it off the crystal", "method": {"name": "r²SCAN+rVV10, with HSE06 for the gap that is marked so", "program": "dft", "known_error": "In our tests its exfoliation energies lay within the wide scatter of measurements for three crystals and 35% under the one measurement for a fourth, the gaps of 11 monolayers were on average a fifth narrower than tunnelling spectra give on a substrate (which itself narrows them), and the ionisation energies of three dichalcogenides were within 0.15 eV of the usual values on a substrate, so that with the narrow gaps their affinities came out 0.4 to 0.6 eV too large, while wide-gap BN's ionisation energy was 1.5 eV too small. Those tests were all without HSE06."}, "notes": ["The layers touch through hydrogen atoms and may be held by hydrogen bonds, which hold none of the crystals in our tests.", "Here k is in the reciprocal vectors of the layer's cell.", "The layer's other figures leave out spin–orbit coupling.", "The shortest contact between the crystal's layers is H–O.", "The layer was relaxed with about 14 Å of vacuum between its images, keeping its symmetry, and wasn't tested for distortions or unstable vibrations. Its cell is converged to about 0.3% by its stress, with any steps made between relaxations in fixed cells.", "The space group and the ground state are the bulk crystal's, as are the sizes of the errors in the later notes, though their warnings about the method hold for the layer too.", "The remaining notes are on the crystal's structure and ground state.", "The gap in r²SCAN+rVV10 is typically 20 to 30% too narrow, by our tests."], "caution": "Some of these results are doubtful; see the notes after them.", "structure": {"free_layer": {"layer_group_in_its_standard_setting": "c222", "cell": {"a": 5.527, "b": 6.269, "gamma": 116.15}, "columns": ["element", "x", "y", "height_Å"], "atoms": [["Hf", 0.0, 0.0, 0.0], ["H", 0.2624, 0.9925, -2.389], ["H", 0.7376, 0.0075, -2.389], ["H", 0.4441, 0.2569, -1.895], ["H", 0.5559, 0.7431, -1.895], ["H", 0.1872, 0.7431, 1.895], ["H", 0.8128, 0.2569, 1.895], ["H", 0.2698, 0.0075, 2.389], ["H", 0.7302, 0.9925, 2.389], ["S", 0.0, 0.5, -1.498], ["S", 0.5, 0.5, 1.498], ["O", 0.2382, 0.5484, -2.304], ["O", 0.7618, 0.4516, -2.304], ["O", 0.2683, 0.1149, -1.791], ["O", 0.7317, 0.8851, -1.791], ["O", 0.0675, 0.7079, -0.584], ["O", 0.9325, 0.2921, -0.584], ["O", 0.3597, 0.2921, 0.584], ["O", 0.6403, 0.7079, 0.584], ["O", 0.1534, 0.8851, 1.791], ["O", 0.8466, 0.1149, 1.791], ["O", 0.3103, 0.5484, 2.304], ["O", 0.6897, 0.4516, 2.304]], "relaxed_in": "r²SCAN+rVV10"}, "bulk_crystal": {"origin_choice": 2, "cell": {"a": 5.398, "b": 11.646, "c": 25.744}, "sites": [["Hf", "8a", 0.125, 0.125, 0.125], ["H", "32h", 0.0644, 0.2465, 0.9418], ["H", "32h", 0.1168, 0.3562, 0.2751], ["S", "16g", 0.125, 0.125, 0.4315], ["O", "32h", 0.0949, 0.3195, 0.3094], ["O", "32h", 0.0956, 0.0235, 0.8528], ["O", "32h", 0.0967, 0.3564, 0.7135]], "relaxed_in": "r²SCAN+rVV10", "starting_structure": "a measured one from the Crystallography Open Database"}}, "values": {"exfoliation_energy_meV_per_Å2": 53.0, "exfoliation_energy_meV_per_atom": 72, "exfoliation_energy_without_relaxing_the_layer_meV_per_Å2": 68.2, "layer_band_gap_eV": 5.1, "layer_gap_is_direct": true, "layer_valence_top_at": "k = (0, 0.5)", "layer_conduction_bottom_at": "k = (0, 0.5)", "layer_band_gap_hse06_eV": 6.43, "layer_band_gap_with_spin_orbit_eV": 5.09, "layer_ionisation_energy_eV": 7.24, "layer_electron_affinity_eV": 2.13, "layer_magnetic_order": "none", "layer_thickness_between_outermost_nuclei_Å": 4.78, "layer_strain_when_freed_percent": {"least": -3.4, "greatest": 2.4}, "layer_spacing_in_the_crystal_Å": 6.44, "shortest_contact_between_layers_Å": 1.66}, "ground_state": {"method": "r²SCAN+rVV10", "program": "dft", "energy_above_hull_meV_per_atom": 0, "magnetic_order": "none"}, "notes_on_the_results": {"notes": ["Where the edges lie is less sure than the gap, since other valleys may come close.", "In HSE06, by the DFT code, at the same positions and without spin–orbit coupling, the layer's gap is 6.43 eV, direct or nearly so. The crystal's gap in HSE06 is 6.66 eV.", "In the DFT code's r²SCAN+rVV10, the layer's gap is 5.09 eV with spin–orbit coupling and 5.10 eV without."]}, "run_times": {"this_property": ["r²SCAN+rVV10 single point, 10 runs (46 atoms, 75 k-points): 11 to 21 s each on 16 vCPUs (AMD EPYC), summing to 2.6 min.", "r²SCAN+rVV10 single point, 3 runs (23 atoms, cell with vacuum): from 16 s (16 k-points) to 19 s (25 k-points) on 4 vCPUs (AMD EPYC), summing to 52 s.", "r²SCAN+rVV10 relaxation in a fixed cell, 8 runs: from 10 s (23 atoms, 25 k-points, cell with vacuum, 5 steps) to 64 s (46 atoms, 75 k-points, 14 steps) on 16 vCPUs (AMD EPYC), summing to 3.0 min.", "r²SCAN+rVV10 single point with band energies, 4 runs (23 atoms, 16 k-points, cell with vacuum): from 8 s (bands at 9 k-points) to 15 s (bands at 28 k-points) on 16 vCPUs (AMD EPYC), summing to 44 s.", "HSE06 single point with band energies, 2 runs: 21 s (23 atoms, 12 k-points, bands at 1 k-point, cell with vacuum) and 25 s (46 atoms, 15 k-points, bands at 3 k-points) on 16 vCPUs (AMD EPYC).", "r²SCAN+rVV10+SOC single point with band energies (23 atoms, 12 k-points, bands at 9 k-points, cell with vacuum): 22 s on 16 vCPUs (AMD EPYC).", "Together these used 2.1 vCPU-hours."]}}